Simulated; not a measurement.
{"material": "amorphous SiO₂/largely crystalline HfO₂ with an oxide layer of 50% Ra and 50% Th", "family": "dipole layers between amorphous silica and largely crystalline hafnia", "design": {"dopant": "Ra", "codopant": "Th", "share": 50}, "added_cations_1e14_per_cm2": {"Ra": 3.63, "Th": 3.63}, "method": "Learned potentials made this structure. NEP89 quenched the two films, and PET-MAD relaxed them, and then, with every mass set to 25 u, melted the middle of the stack at 5000 K, held it at 3200 K for 4.5 ps, cooled it to 1400 K in 9 ps and then to 100 K, and relaxed it. r²SCAN at 500 eV (PAW, Γ point, dipole correction) then relaxed it for up to 12 steps, towards 0.12 eV/Å. Atoms tagged 0 stayed where the potentials put them, and those tagged 2 moved as one body. The undoped stacks' and crystalline oxides' values were calculated beforehand in the DFT code, with the same PAW files. A threshold shift is the vacuum step of a blank, which is the same stack with a layer of HfO₂, less this stack's.", "check_against_measurements": "This method missed its check: for six elements, differences between mean shifts were 0.32 V off, where 0.25 was allowed and predicting no change gives 0.44. That supports a large change's direction, and not its size. The other quantities are unchecked. No measured shift was compared for Ra. No measured shift was compared for Th.", "limits": "There is no silicon channel, gate metal or fixed charge, and the layer was put at the interface by hand. The potentials have no explicit long-range electrostatics. PET-MAD's energies favour large dipoles more than r²SCAN's do, so it probably exaggerates differences between layers. The slab's free faces can set its gap. The melt's height is fixed by an assumed volume for each oxide, which the added thickness mostly repeats.", "note": "This is one small glass. Its step scatters from glass to glass by 0.6 to 1.2 V, depending on the layer, so only the mean of many is a prediction. A state's shares are as the DFT code divides it among the atoms, and another division would give other shares.", "zero_of_the_shifts": "The blank only adds HfO₂ to HfO₂, which should shift nothing, yet its vacuum step lies 0.26 ± 0.05 V from that of the stack with no layer, for an unknown cause. So the zero of these shifts is unsure by about that much, and those from the blank were mostly more negative than the measured ones.", "threshold_shift_of_all_cells_V": {"mean": -0.759, "standard_error": 0.076, "cells": 128, "mean_from_the_stack_with_no_layer": -0.494}, "r2SCAN": {"vacuum_step_hafnia_less_silica_eV": -0.654, "slab_gap_eV": 3.956, "highest_filled_state_shares": {"O": 0.95, "Si": 0.0, "Hf": 0.04, "Ra": 0.01, "Th": 0.0}, "lowest_empty_state_shares": {"O": 0.42, "Si": 0.0, "Hf": 0.58, "Ra": 0.0, "Th": 0.0}, "threshold_shift_V": -1.176, "largest_force_left_eV_per_angstrom": 0.361, "dopants": {"Ra": {"effective_coordination_number": 6.65, "oxygen_bond_angstrom": 2.851, "share_of_its_oxygens_on_Si": 0.22, "share_of_its_oxygens_on_Hf": 0.78}, "Th": {"effective_coordination_number": 4.96, "oxygen_bond_angstrom": 2.296, "share_of_its_oxygens_on_Si": 0.58, "share_of_its_oxygens_on_Hf": 0.47}}, "Si_O_Si_bridges": 41, "oxygens_on_one_Si": 14, "O_O_bonds": 0}, "structure_from_the_learned_potentials": {"cell_angstrom": [10.5, 10.5, 30.0], "elements": "O O Si O O Si O O O O Si Si O Si O O Si Si Si O Si O O O Si Si O O O O Si Si O O O O Si O O O O O Si O Si Si O Si O O O O Si O O O O O O O O Si O Si Si Si O O Si O O O O O Hf O O O O O O Hf Hf Hf Hf O Hf Hf O O O O O O O Hf O Hf O O O O O O Hf O Hf Hf O O Hf O Hf O O O O O Hf Hf Hf O O Hf O O O Hf O O O Hf Hf O O Hf O O O O Hf Hf O O Ra O Th O Ra O Ra O Th O Th O O O O O Th O Ra O", "tags": "10011100110111100111001010010100011010000001010000110001011001111111010121122121211112211111222221211221122211222122111111112222111221221211222211111111111111111111", "positions_angstrom": [[9.948, 2.858, 11.945], [4.109, 6.675, 7.478], [1.584, 4.051, 8.002], [2.23, 8.785, 10.817], [8.753, 7.511, 11.166], [2.194, 5.688, 10.495], [2.352, 7.379, 5.725], [8.678, 5.124, 7.619], [5.093, 4.072, 11.033], [8.77, 3.439, 9.688], [1.629, 8.667, 6.446], [10.254, 2.733, 13.57], [1.104, 6.758, 9.975], [1.224, 8.354, 9.646], [7.281, 2.71, 11.701], [1.655, 8.47, 8.072], [7.398, 9.168, 8.535], [3.127, 9.792, 11.733], [9.484, 10.13, 13.78], [6.293, 6.379, 11.393], [3.836, 0.393, 6.303], [2.869, 3.189, 7.534], [5.201, 8.012, 18.314], [0.127, 3.354, 7.837], [5.398, 9.107, 17.029], [7.943, 5.652, 6.255], [7.91, 9.407, 5.435], [8.975, 9.944, 12.256], [6.96, 10.434, 7.614], [1.347, 2.708, 13.7], [5.672, 6.67, 7.898], [6.789, 10.482, 5.994], [5.194, 10.15, 5.753], [4.234, 10.207, 10.574], [5.542, 1.778, 9.872], [5.534, 3.272, 6.66], [9.011, 9.085, 10.89], [0.074, 8.82, 5.958], [6.182, 8.06, 8.594], [6.534, 6.389, 6.567], [7.602, 4.289, 5.382], [2.514, 9.981, 6.051], [3.943, 3.288, 6.304], [8.56, 5.051, 11.75], [9.007, 8.393, 6.16], [5.723, 2.558, 11.291], [3.984, 0.674, 7.909], [2.973, 6.073, 6.472], [8.116, 2.613, 7.285], [3.692, 1.853, 5.55], [1.918, 5.216, 12.021], [3.783, 6.163, 10.379], [9.042, 3.619, 8.133], [3.614, 4.779, 5.65], [7.008, 1.477, 5.349], [7.961, 6.901, 13.566], [8.846, 6.849, 5.608], [4.733, 2.089, 12.463], [0.546, 0.79, 16.075], [8.65, 8.45, 7.759], [5.913, 5.393, 8.866], [4.16, 0.947, 9.502], [1.887, 4.342, 9.613], [8.621, 3.509, 11.272], [5.294, 5.526, 10.389], [7.837, 6.483, 12.036], [10.356, 9.157, 9.997], [2.154, 6.831, 14.481], [7.038, 2.917, 6.119], [7.792, 9.665, 9.999], [1.665, 5.462, 7.224], [2.877, 1.804, 9.951], [0.442, 5.862, 24.644], [9.944, 2.445, 17.761], [3.187, 4.002, 20.256], [8.083, 7.603, 22.636], [5.362, 0.608, 22.831], [1.449, 5.176, 20.37], [8.127, 2.352, 24.59], [9.937, 5.031, 18.272], [0.437, 2.362, 24.65], [1.543, 2.282, 17.241], [1.364, 7.278, 20.756], [8.517, 7.521, 20.27], [6.193, 6.228, 17.488], [0.435, 9.365, 24.651], [6.835, 4.103, 24.217], [4.793, 7.606, 20.278], [6.659, 6.641, 20.499], [4.702, 9.356, 21.034], [5.617, 4.835, 18.771], [8.01, 2.657, 16.146], [8.083, 4.101, 22.632], [8.127, 9.348, 24.596], [5.362, 4.108, 22.827], [1.585, 7.613, 24.222], [0.112, 0.61, 22.834], [1.277, 0.94, 20.939], [2.833, 7.619, 22.635], [8.97, 9.317, 20.917], [2.612, 2.295, 20.894], [8.083, 0.6, 22.638], [5.362, 7.611, 22.829], [7.96, 3.662, 19.903], [9.428, 4.222, 16.494], [0.11, 7.613, 22.835], [4.247, 2.358, 23.116], [6.833, 7.603, 24.22], [7.904, 7.548, 18.358], [8.493, 9.914, 15.074], [1.583, 0.613, 24.225], [8.132, 5.847, 24.59], [9.498, 2.357, 23.119], [4.806, 5.642, 16.25], [5.686, 2.356, 24.644], [2.878, 9.364, 24.595], [10.211, 6.308, 15.715], [10.191, 2.264, 20.937], [6.35, 4.506, 20.634], [0.503, 9.508, 18.574], [9.921, 4.152, 19.985], [1.311, 0.844, 18.896], [6.438, 8.109, 16.168], [9.123, 1.036, 16.45], [2.834, 4.111, 22.631], [2.883, 5.863, 24.586], [2.88, 2.366, 24.593], [9.5, 5.857, 23.118], [4.321, 5.67, 21.034], [5.973, 0.022, 17.501], [9.498, 5.891, 21.026], [9.496, 9.36, 23.122], [6.832, 0.603, 24.222], [5.081, 2.964, 20.618], [5.69, 5.856, 24.641], [4.25, 5.86, 23.113], [9.19, 9.995, 17.815], [0.112, 4.108, 22.833], [1.271, 9.405, 20.659], [0.0, 7.63, 19.309], [1.588, 4.11, 24.22], [4.246, 9.36, 23.12], [5.685, 9.356, 24.648], [2.833, 0.617, 22.638], [7.047, 0.684, 20.102], [4.062, 9.067, 16.107], [8.739, 7.889, 16.333], [1.275, 8.811, 16.942], [4.904, 7.028, 14.008], [3.651, 9.1, 13.093], [2.207, 6.144, 17.175], [0.212, 9.088, 14.027], [0.404, 6.242, 13.657], [0.986, 3.902, 16.256], [2.578, 2.685, 11.898], [2.222, 0.504, 12.365], [9.688, 4.07, 14.28], [9.604, 1.288, 14.01], [7.784, 5.595, 16.492], [3.023, 1.388, 16.131], [2.267, 10.003, 15.09], [2.891, 7.427, 19.606], [5.265, 2.76, 16.639], [2.848, 3.488, 18.351]]}, "structure_after_r2SCAN": {"cell_angstrom": [10.5, 10.5, 30.0], "elements": "O O Si O O Si O O O O Si Si O Si O O Si Si Si O Si O O O Si Si O O O O Si Si O O O O Si O O O O O Si O Si Si O Si O O O O Si O O O O O O O O Si O Si Si Si O O Si O O O O O Hf O O O O O O Hf Hf Hf Hf O Hf Hf O O O O O O O Hf O Hf O O O O O O Hf O Hf Hf O O Hf O Hf O O O O O Hf Hf Hf O O Hf O O O Hf O O O Hf Hf O O Hf O O O O Hf Hf O O Ra O Th O Ra O Ra O Th O Th O O O O O Th O Ra O", "tags": "10011100110111100111001010010100011010000001010000110001011001111111010121122121211112211111222221211221122211222122111111112222111221221211222211111111111111111111", "positions_angstrom": [[9.985, 2.641, 11.829], [4.109, 6.675, 7.478], [1.584, 4.051, 8.002], [2.242, 8.732, 10.74], [8.589, 7.368, 10.95], [2.205, 5.629, 10.488], [2.352, 7.379, 5.725], [8.678, 5.124, 7.619], [5.062, 3.944, 10.946], [8.738, 3.387, 9.665], [1.629, 8.667, 6.446], [10.238, 2.428, 13.477], [1.118, 6.69, 9.94], [1.2, 8.292, 9.634], [7.288, 2.67, 11.706], [1.655, 8.47, 8.072], [7.398, 9.168, 8.535], [3.125, 9.687, 11.72], [9.396, 9.823, 13.776], [6.295, 6.163, 11.458], [3.836, 0.393, 6.303], [2.869, 3.189, 7.534], [5.007, 7.134, 18.19], [0.127, 3.354, 7.837], [5.167, 8.319, 16.982], [7.943, 5.652, 6.255], [7.91, 9.407, 5.435], [8.779, 9.637, 12.289], [6.96, 10.434, 7.614], [1.301, 2.787, 13.665], [5.672, 6.67, 7.898], [6.789, 10.482, 5.994], [5.194, 10.15, 5.753], [4.246, 10.138, 10.577], [5.6, 1.666, 9.856], [5.534, 3.272, 6.66], [8.934, 8.948, 10.861], [0.074, 8.82, 5.958], [6.182, 8.06, 8.594], [6.534, 6.389, 6.567], [7.602, 4.289, 5.382], [2.514, 9.981, 6.051], [3.943, 3.288, 6.304], [8.702, 4.94, 11.711], [9.007, 8.393, 6.16], [5.741, 2.461, 11.272], [3.984, 0.674, 7.909], [2.973, 6.073, 6.472], [8.116, 2.613, 7.285], [3.692, 1.853, 5.55], [1.935, 5.131, 11.994], [3.796, 6.096, 10.389], [9.042, 3.619, 8.133], [3.614, 4.779, 5.65], [7.008, 1.477, 5.349], [8.152, 6.729, 13.476], [8.846, 6.849, 5.608], [4.758, 1.998, 12.443], [0.265, 0.148, 16.071], [8.65, 8.45, 7.759], [5.913, 5.393, 8.866], [4.186, 0.882, 9.512], [1.894, 4.3, 9.596], [8.664, 3.378, 11.254], [5.287, 5.421, 10.38], [7.868, 6.329, 11.955], [10.318, 9.043, 10.033], [1.954, 6.699, 14.44], [7.038, 2.917, 6.119], [7.793, 9.678, 9.982], [1.665, 5.462, 7.224], [2.925, 1.781, 9.926], [0.196, 4.755, 24.502], [9.936, 1.617, 18.163], [2.976, 2.973, 20.163], [7.837, 6.496, 22.493], [5.116, -0.499, 22.688], [1.18, 4.047, 20.139], [7.881, 1.244, 24.448], [9.091, 4.227, 18.256], [0.191, 1.255, 24.507], [1.403, 1.506, 17.221], [1.066, 6.156, 20.591], [8.365, 6.401, 19.956], [6.08, 5.448, 17.24], [0.189, 8.258, 24.508], [6.589, 2.996, 24.075], [4.56, 6.564, 20.122], [6.458, 5.655, 20.209], [4.412, 8.287, 20.904], [5.882, 3.827, 18.361], [7.986, 2.089, 16.258], [7.837, 2.994, 22.49], [7.881, 8.241, 24.454], [5.116, 3.001, 22.685], [1.339, 6.506, 24.079], [-0.134, -0.497, 22.691], [1.185, -0.104, 20.824], [2.587, 6.512, 22.492], [8.8, 8.134, 20.733], [2.644, 1.172, 20.78], [7.837, -0.507, 22.495], [5.116, 6.504, 22.687], [7.781, 2.342, 19.922], [9.128, 3.776, 16.322], [-0.136, 6.506, 22.692], [4.001, 1.252, 22.974], [6.587, 6.496, 24.078], [7.726, 6.771, 18.073], [8.377, 9.679, 15.049], [1.337, -0.494, 24.082], [7.886, 4.74, 24.448], [9.252, 1.25, 22.977], [4.624, 4.959, 16.062], [5.44, 1.249, 24.502], [2.632, 8.257, 24.453], [10.07, 5.756, 15.65], [10.132, 1.194, 20.874], [6.236, 3.479, 20.297], [0.235, 8.575, 18.569], [9.653, 2.963, 19.706], [1.244, -0.167, 18.789], [6.218, 7.494, 15.99], [8.99, 0.437, 16.755], [2.588, 3.004, 22.489], [2.637, 4.756, 24.443], [2.634, 1.259, 24.451], [9.254, 4.75, 22.976], [4.171, 4.586, 20.852], [5.716, -0.778, 17.491], [9.331, 4.847, 20.88], [9.25, 8.253, 22.98], [6.586, -0.504, 24.08], [4.94, 2.047, 20.221], [5.444, 4.75, 24.499], [4.004, 4.753, 22.971], [8.948, 9.224, 17.837], [-0.134, 3.001, 22.691], [1.054, 8.346, 20.56], [-0.123, 6.58, 19.07], [1.342, 3.003, 24.077], [4.0, 8.253, 22.978], [5.439, 8.249, 24.506], [2.587, -0.49, 22.496], [6.614, -0.414, 20.076], [3.801, 8.283, 16.12], [8.492, 7.388, 16.07], [0.941, 8.042, 16.862], [4.635, 6.566, 13.902], [3.568, 8.886, 13.041], [2.067, 5.413, 17.019], [-0.023, 8.601, 13.954], [0.244, 5.904, 13.594], [0.616, 3.144, 16.378], [2.583, 2.558, 11.905], [2.213, 0.416, 12.28], [9.4, 3.618, 14.154], [9.874, 0.886, 13.76], [7.576, 5.114, 15.98], [2.787, 0.643, 16.04], [2.04, 9.208, 15.107], [2.668, 6.295, 19.509], [5.111, 1.89, 16.593], [2.781, 2.636, 18.216]]}, "run_times": ["melt and quench of 2 cells with the learned potential PET-MAD, 64 runs (164 atoms): 2,146 to 8,077 s each on 4 vCPUs (AMD EPYC, Intel Xeon).", "r²SCAN relaxation, 128 runs (164 atoms): 296 to 2,464 s each on 16 vCPUs (AMD EPYC, Intel Xeon).", "HSE06 single point, 4 runs (164 atoms): 992 to 1,272 s each on 16 vCPUs (Intel Xeon)."]}